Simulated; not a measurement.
{"property": "XPS core-level shifts at a defect", "host": "wurtzite AlN", "formula": "AlN", "space_group": "P6_3mc", "defect": "an interstitial Al", "symbol": "Al_i(-1)", "charge": -1, "series": ["Core-level shifts of the host's atoms around native defects in wurtzite AlN"], "method": "Every value is calculated by DFT, and not measured, in the plane-wave PAW program VASP 6.6.1. The cell has 160 sites, on a lattice from r²SCAN in our DFT code, with one mean-value k-point, a cutoff of 410 eV and the PAW files Al_GW and N. The start is the lowest state of this charge in an earlier search of many sites, shapes and spins, in r²SCAN and HSE06. Its relaxation is in the meta-GGA r²SCAN, as a closed shell. That state's bonds, charges and core levels are used to choose at most three atoms, within 5.5 Å of the defect. On that structure, r²SCAN, the screened hybrid HSE06 and the GGA PBEsol give each one's binding energy as the difference of two total energies (ΔSCF), without and with a whole core hole. Its electron leaves the cell, the valence electrons relax, and the atoms and the other core electrons are held. The hole has no spin, and there is no spin–orbit coupling. Such an energy holds a constant of the PAW file, so only its shift is given, from a reference in the same supercell. Our own code aligns each cell with the perfect one by its far atoms' core levels, and takes out the potential of a charged defect's images, as Kumagai and Oba's point charges (Phys. Rev. B 89, 195205) in the crystal's calculated static permittivity. Bader charges are from critic2, with the smooth valence density summed in the whole density's basins, so they can differ from all-electron ones. The warm-ups start from neutral atoms' density, which in a charged cell draws a harmless warning from VASP's mixer (BRMIX).", "definitions": "A positive shift is to a higher binding energy. It's that between two peaks of one sample, with one Fermi level, in the limit of few defects. A defect that moves the Fermi level also moves all the peaks together, which isn't counted. A charged defect's own potential is counted, with no screening by free carriers or by a nearby defect of the other sign. The initial-state part is from the Kohn–Sham core level in the ground state, and the screening part is the rest, which is negative where the electrons screen the hole better than at the reference. The final state is the one that an SCF with a closed shell reached, and there are no satellites, widths or intensities. Few atoms lie beside a dilute defect, so a shift doesn't show that its peak could be seen. A small v is a vacancy.", "lab_check": "This method missed its lab check, whose mark was a mean miss of 25%. On 36 shifts of a host's atom with one or two known bonds changed, r²SCAN's mean miss was 0.63 eV, or 56% of the measured shifts' mean size (59% in HSE06 and 52% in PBEsol). Of the 34 that were measured at 0.3 eV or more, it gave 33 the right sign and 1 almost no shift, but it gave the smaller shift of Si–H in silicon the wrong sign. All are lines of O, C, Si, Ge or As, so no metal's line was checked, and none was measured at a lone defect in a bulk crystal. They are of the same bond at a surface, at an interface or in a film, where its strain, screening and charge differ. Our shift was too large in 13 of the 14 where our defect was charged (mostly O–H), and too small in 15 of the 22 where it was neutral. On 6 shifts between two forms of a guest, mostly in heavily doped or implanted samples, r²SCAN's mean miss was 2.55 eV (89%), with every sign right. Most of that miss is from two shifts in SiO₂ between forms of opposite charge, which it made about 2.5 times too large.", "known_error": "In our tests in r²SCAN, a cell about twice as large moved 35 shifts at 16 charged defects by a mean 0.02 eV (1.5% of their mean size) and at most 0.08, and 12 shifts at 6 neutral ones by a mean 0.04 eV (6%) and at most 0.15, at a deep defect in silicon. A cutoff of 600 eV with harder PAW files for the light elements moved 20 shifts by a mean 0.01 eV (0.7%). Like atoms' core levels in the perfect cells differ by up to 0.04 eV, and mostly by under 0.01, so a shift of under 0.1 eV means little. Searching 47 defects again, with three times the random moves, found a state that was over 0.1 eV lower at 5 of their 154 stable charges (3%), all in oxides.", "notes": ["In our tests on a few gas molecules, the frozen core of this PAW file for Al put two Al 2p shifts a mean 0.15 eV (12%) off all-electron ΔSCF's in PySCF."], "lines": [{"line": "Al 2p", "atom": "Al1", "which": "part of the defect itself, on no site of Al's own or sharing one", "neighbours_in_r²SCAN": "1 N at 1.80 Å and 5 Al at 2.18 to 2.59 Å", "Bader_charge_in_r²SCAN_e": -0.24, "against": "the line of Al in the perfect crystal", "shift_eV": {"r²SCAN": -3.06, "HSE06": -2.92, "PBEsol": -2.71}, "agreement_between_methods": "The three methods agree on the sign. They span 0.35 eV, or 12% of their mean size.", "parts_in_r²SCAN_eV": {"initial_state": -2.27, "screening": -0.79}, "alignment_and_images_included_in_r²SCAN_eV": -0.31, "reference_sites_in_r²SCAN": [{"neighbours": "4 N at 1.89 to 1.90 Å", "Bader_charge_e": 2.4}]}, {"line": "N 1s", "atom": "N2", "which": "the N whose bonds the defect changes most, or one of several such, which is on or near a site of its own, 1.8 Å from the nearest part of the defect", "neighbours_in_r²SCAN": "5 Al at 1.80 to 2.07 Å", "Bader_charge_in_r²SCAN_e": -2.56, "against": "the line of N in the perfect crystal", "shift_eV": {"r²SCAN": -0.93, "HSE06": -0.93, "PBEsol": -0.87}, "agreement_between_methods": "The three methods agree on the sign. They span 0.06 eV, or 7% of their mean size.", "parts_in_r²SCAN_eV": {"initial_state": -0.68, "screening": -0.25}, "alignment_and_images_included_in_r²SCAN_eV": -0.3, "reference_sites_in_r²SCAN": [{"neighbours": "4 Al at 1.89 to 1.90 Å", "Bader_charge_e": -2.4}]}, {"line": "N 1s", "atom": "N17", "which": "of the N at and around the defect, the one with the largest initial-state shift, which is on or near a site of its own, 3.4 Å from the nearest part of the defect", "neighbours_in_r²SCAN": "4 Al at 1.82 to 1.87 Å", "Bader_charge_in_r²SCAN_e": -2.43, "against": "the line of N in the perfect crystal", "shift_eV": {"r²SCAN": -1.03, "HSE06": -1.03, "PBEsol": -0.97}, "agreement_between_methods": "The three methods agree on the sign. They span 0.06 eV, or 6% of their mean size.", "parts_in_r²SCAN_eV": {"initial_state": -0.95, "screening": -0.08}, "alignment_and_images_included_in_r²SCAN_eV": -0.28, "reference_sites_in_r²SCAN": [{"neighbours": "4 Al at 1.89 to 1.90 Å", "Bader_charge_e": -2.4}]}], "structure_in_r²SCAN": {"shape": "One Al lies between the sites, with 1 N at 1.80 Å and 5 Al at 2.18 to 2.59 Å. Of the host's other atoms, these have drawn together: Al–Al from 3.07 to 2.52 Å, N–Al from 3.08 to 2.10 Å and N–Al from 3.08 to 2.07 Å. Of the host's other atoms, these have drawn apart: Al–N from 1.90 to 3.76 Å.", "largest_force_eV_per_Å": 0.03, "triplet_above_the_closed_shell_at_this_structure_and_k_point_eV": 0.92, "nearest_and_most_shifted_atoms": {"columns": "atom, x, y and z (Å from the defect's middle), Bader charge (e), and initial-state shift (eV; Al 2p and N 1s) from its own site in the perfect crystal, or for one of the defect's own atoms from its reference", "rows": ["Al1 0.000 0.000 0.000 -0.24 -2.27", "N2 0.379 -0.218 1.749 -2.56 -0.68", "Al3 0.786 -0.428 -1.985 +2.28 -0.51", "N4 -1.024 -1.277 -1.861 -2.39 -0.66", "Al5 -1.224 -1.259 1.751 +2.38 -0.30", "Al6 0.478 1.694 1.747 +2.38 -0.32", "N7 0.598 1.553 -1.872 -2.39 -0.73", "Al8 -2.396 -0.220 -0.962 +2.37 -0.53", "Al9 -0.997 2.195 -0.953 +2.37 -0.55", "Al10 2.014 -1.157 1.473 +2.38 -0.29", "N11 -2.665 -0.317 0.998 -2.39 -0.55", "N12 -1.060 2.488 1.012 -2.40 -0.58", "N13 -1.036 -2.931 0.871 -2.40 -0.09", "N14 2.022 2.384 0.886 -2.40 -0.09", "Al15 -0.988 -2.951 -1.056 +2.40 -0.33", "Al16 2.057 2.350 -1.046 +2.40 -0.36", "N17 2.379 -1.361 -1.999 -2.43 -0.95", "N18 -2.624 1.525 -1.671 -2.41 -0.78", "N19 -1.158 -1.262 3.590 -2.40 -0.72", "N20 0.521 1.643 3.590 -2.40 -0.73", "N21 2.128 -1.221 3.415 -2.39 -0.83"]}, "primitive_cell_Å": ["3.1071 0.0000 0.0000", "-1.5536 2.6908 0.0000", "0.0000 0.0000 4.9789"], "supercell_matrix": [[-4, 0, 0], [1, -2, 2], [2, 5, 0]], "nearest_image_Å": 12.4}, "run_times": ["r²SCAN relaxation in VASP, with core levels and a triplet's single point (161 atoms): 383 s on 16 vCPUs (AMD EPYC).", "r²SCAN relaxation of the perfect cell in VASP, with core levels (160 atoms): 205 s on 16 vCPUs (AMD EPYC).", "r²SCAN single point in VASP, and its Bader charges in critic2, 2 runs (160 to 161 atoms): 175 to 245 s each on 16 vCPUs (AMD EPYC).", "r²SCAN single points without a core hole and with each, in VASP, from a semilocal warm-up, 3 runs (160 to 161 atoms): 252 to 520 s each on 16 vCPUs (AMD EPYC).", "HSE06 single point without a core hole, in VASP, from a semilocal warm-up, 2 runs (160 to 161 atoms): 577 to 627 s each on 16 vCPUs (AMD EPYC, Intel Xeon).", "HSE06 single point with a core hole, in VASP, from a semilocal warm-up, 5 runs (160 to 161 atoms): 334 to 716 s each on 16 vCPUs (AMD EPYC, Intel Xeon).", "PBEsol single points without a core hole and with each, in VASP, from a semilocal warm-up, 3 runs (160 to 161 atoms): 89 to 460 s each on 16 vCPUs (AMD EPYC, Intel Xeon).", "PBEsol single point without a core hole, in VASP, from a semilocal warm-up (160 atoms): 59 s on 16 vCPUs (Intel Xeon)."]}